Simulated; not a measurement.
{"formula": "Y5MgRh4", "space_group": "P4/mmm", "property": "Bader charges", "method": {"name": "r²SCAN, with Bader's analysis of the density", "program": "our DFT code", "known_error": "In our tests on over 100 crystals, our DFT code's and VASP's mean charges of an element differed by 0.01 e in the median, and by about 0.3 e at most, in perchlorates, where our DFT code's match a calculation with all the electrons."}, "notes": ["Sites are numbered by element in the order of the structure's list, and are given only where an element's atoms differ by 0.05 e or more.", "A Bader charge is not an oxidation state: in a salt it's usually smaller, and in an alloy it also counts how the atoms share the space.", "Our own script averages the atoms' charges, and gives any maximum of the density on a bond between two like atoms of a non-metal or metalloid to those atoms.", "Electrons between the atoms, as in an electride, count as an atom's unless the density has a maximum there."], "values": {"mean_charges_e": {"Y": 1.53, "Mg": -0.43, "Rh": -1.8}, "charges_of_unlike_sites_e": {"Y1": 1.61, "Y2": 1.62, "Y3": 1.4, "Rh1": -1.65, "Rh2": -1.96}, "mean_basin_volumes_Å3": {"Y": 16.0, "Mg": 26.8, "Rh": 27.1}}, "structure": {"cell": {"a": 3.454, "c": 18.034}, "sites": [["Y", "1a", 0, 0, 0], ["Y", "2g", 0, 0, 0.1872], ["Y", "2g", 0, 0, 0.3726], ["Mg", "1d", 0.5, 0.5, 0.5], ["Rh", "2h", 0.5, 0.5, 0.094], ["Rh", "2h", 0.5, 0.5, 0.2841]], "relaxed_in": "r²SCAN", "starting_structure": "a calculated one from the Alexandria database"}, "ground_state": {"method": "r²SCAN", "program": "our DFT code", "energy_above_hull_meV_per_atom": 36, "magnetic_order": "none"}, "run_times": {"this_property": ["Our DFT code, r²SCAN single point with Bader charges (10 atoms, 392 k-points): 28 s on 4 vCPUs (AMD EPYC)."]}}